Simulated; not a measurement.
{"material": "amorphous Hf₄₀Zr₃₆Al₂₄ oxide", "family": "amorphous high-κ oxides", "design": {"base": "Al", "second": "Zr", "second_percent": 36, "third": "Hf", "third_percent": 40, "fourth": null, "fourth_percent": 0, "nitrogen": 0}, "nominal_atomic_percent": {"Al": 8.33, "Hf": 13.89, "O": 65.28, "Zr": 12.5}, "method": "The learned potential PET-MAD-S 1.6 cooled 6 melts of about 99 atoms (starting temperature 4200 to 4500 K) at 93 to 99 K/ps, with its pressure corrected to DFT's, to 45% of their starting temperature, and then to 300 K in a few ps. r²SCAN+rVV10 then relaxed each glass's atoms and volume at 0 K. Springs kept the hot anions from pairing. So fast a quench leaves more disorder than a real glass has, and the composition may really crystallise or unmix. VASP then calculated the cells in r²SCAN+rVV10 at one k-point, without spin. A cell counts as relaxed if no force is over 0.15 eV/Å. A learned potential proposes how the ions follow a strain or a field, and directions in which it slides are pinned. That can leave one cell's modulus a fifth too high. The moduli are Voigt's averages, an upper bound. Neighbours are counted within 1.32 times the cation's usual distance to its three nearest anions, and their means are over the cations. The mean bond length averages each kind of bond's median. The formation energy is from the elements' crystals and molecules, whose runs had their own cutoff and k-meshes, with no correction. The electrons' responses are plain r²SCAN's. The spectrum is of independent electrons on a finer mesh, with the empty bands raised by HSE06's shift. Tauc's line is fitted where α is 30,000 to 200,000 per cm, and no gap is given where it ends well below the cells' lowest transitions. The index is at 633 nm, from ε∞ in a finite field, with that spectrum's dispersion.", "check_against_measurements": {"summary": "Against measurements on dense films and bulk glasses of oxides and oxynitrides, this method's mean error, and its root-mean-square error in a change, were: density 1% low and 5% (45 cases); Young's modulus 18% low and 21% (29 cases); index 1% high and 3% (34 cases); dielectric constant κ 3% low and 37% (76 cases); Tauc gap 13% low and 23% (31 cases, and 1 with no value). Over amorphous materials of all sorts, they were 1% high and 2% for 50 bond lengths, and 1% high and 13% for 53 coordination numbers. No formation energy or thermal conductivity was compared.", "properties": {"density": {"bar": "met", "least_change_taken_as_resolved": "12%"}, "Young's modulus": {"bar": "missed, with an error in a change of 21% (23% among films), against a bar of 11% and 64% for predicting no change", "least_change_taken_as_resolved": "26%"}, "refractive index": {"bar": "missed, with an error in a change of 4.1% among films, against a bar of 3.5% and 19% for predicting no change", "least_change_taken_as_resolved": "7%"}, "dielectric constant κ": {"bar": "missed, with an error in a change of 37% (45% among films), against a bar of 15% and 90% for predicting no change", "least_change_taken_as_resolved": "57%"}, "Tauc gap": {"bar": "missed, with an error in a change of 23%, against a bar of 9% and 39% for predicting no change", "least_change_taken_as_resolved": "26%"}, "mean bond length": {"bar": "missed, with an error in a change of 2.7% among films, against a bar of 2% and 22% for predicting no change", "least_change_taken_as_resolved": "4%"}, "mean coordination number": {"bar": "missed, with an error in a change of 13% (15% among films), against a bar of 10% and 69% for predicting no change", "least_change_taken_as_resolved": "17%"}}}, "known_limit": "In the comparison with measurements, five of nine films with much La or Zr had a calculated κ of 1.6 to 1.8 times the measured one, though two of LaLuO₃ had a third too little. So a rise in κ that comes from adding either may not be real.", "density_g_per_cm3": {"mean": 6.841, "standard_error": 0.08, "cells": 6}, "youngs_modulus_gpa": {"mean": 149.773, "standard_error": 7.095, "cells": 5}, "refractive_index": {"mean": 2.081, "standard_error": 0.006, "cells": 4}, "static_dielectric_constant": {"mean": 19.605, "standard_error": 0.494, "cells": 4}, "tauc_gap_ev": {"mean": 5.262, "standard_error": 0.026, "cells": 4}, "mean_coordination": {"mean": 6.024, "standard_error": 0.072, "cells": 6}, "mean_bond_length_angstrom": {"mean": 2.064, "standard_error": 0.007, "cells": 6}, "formation_energy_ev_per_atom": {"mean": -3.588, "standard_error": 0.007, "cells": 6}, "reuss_lower_bound_on_youngs_modulus_gpa": 122.84, "neighbours": {"Al": {"O": {"number": 4.62, "median_distance_angstrom": 1.815}}, "Hf": {"O": {"number": 6.494, "median_distance_angstrom": 2.115}}, "O": {"Al": {"number": 0.594, "median_distance_angstrom": 1.815}, "Hf": {"number": 1.386, "median_distance_angstrom": 2.115}, "Zr": {"number": 1.226, "median_distance_angstrom": 2.128}}, "Zr": {"O": {"number": 6.446, "median_distance_angstrom": 2.128}}}, "spectrum": {"note": "Near and below the gap it includes the defect states that so fast a quench leaves.", "photon_energy_ev": [4.3, 4.8, 5.3, 5.8, 6.3, 6.8, 7.3, 7.8, 8.3], "epsilon_2": [0.0, 0.0, 0.036, 0.388, 1.315, 2.57, 3.929, 4.782, 5.161]}, "notes_on_the_results": {"remarks": ["Cell 5 gave no elastic constants. They came out unstable, which this method's noise can cause.", "HSE06's highest filled and lowest empty levels at Γ, which may be a defect's, lie 5.13, 5.04, 5.07, 5.37 eV apart in the cells. It puts the six levels on each side of the gap 1.15 eV further apart, on average, than r²SCAN does.", "Tauc's line is fitted to the cells' mean r²SCAN spectrum of independent electrons, raised by that much, where α is 30,000 to 200,000 cm⁻¹. α first reaches 10,000 cm⁻¹ at 5.45 eV and 100,000 cm⁻¹ at 6.10 eV.", "The cells' own indices are 2.082, 2.094, 2.081, 2.066, and those cells' mean density is 6.948 g/cm³."]}, "run_times": ["melt and quench on the learned potential PET-MAD-S 1.6 (with VASP's single points, to correct its pressure), 6 runs (98 to 103 atoms): 7,278 to 8,952 s each on 4 vCPUs (AMD EPYC).", "r²SCAN+rVV10 relaxation in VASP, 6 runs (98 to 103 atoms): 298 to 648 s each on 16 vCPUs (AMD EPYC, Intel Xeon).", "r²SCAN response to a field in VASP, 4 runs (98 to 101 atoms): 1,579 to 8,934 s each on 16 vCPUs (AMD EPYC).", "r²SCAN+rVV10 force constants in VASP, 4 runs (98 to 101 atoms): 487 to 763 s each on 16 vCPUs (AMD EPYC).", "r²SCAN+rVV10 elastic constants in VASP, 5 runs (98 to 103 atoms): 672 to 2,338 s each on 16 vCPUs (AMD EPYC, Intel Xeon).", "HSE06 levels in VASP, 4 runs (98 to 101 atoms): 197 to 285 s each on 16 vCPUs (AMD EPYC).", "r²SCAN optical spectrum in VASP, 4 runs (98 to 101 atoms): 592 to 653 s each on 16 vCPUs (AMD EPYC, Intel Xeon).", "r²SCAN+rVV10 elastic constants in VASP, with no result: 1,255 s on 16 vCPUs (AMD EPYC)."]}